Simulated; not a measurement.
{"formula": "La6RhIrPt2", "space_group": "R3", "property": "electric field gradients and quadrupole couplings", "method": {"name": "r²SCAN", "program": "dft", "known_error": "These runs use's own PAW data, which differ from the ground state's."}, "notes": ["The gradients are for atoms at rest. Vzz is the tensor's principal value of largest size. A coupling is the size of eQVzz/h, for the isotope's tabulated quadrupole moment Q (Stone, IAEA, INDC(NDS)-0833, 2021). A site's number counts its element's sites in the structure's order.", "Spin–orbit coupling is left out, which can move the gradients at and beside Ir and Pt. In our tests it moved some heavy elements' by next to nothing, and Bi's in Bi₂Se₃ by over half."], "values": {"sites": {"La1": {"Vzz_1e21_V_per_m2": 8.32, "asymmetry": 0.48, "isotope": "139La", "quadrupole_coupling_size_MHz": 41.5, "highest_NQR_line_MHz": 8.67}, "La2": {"Vzz_1e21_V_per_m2": 8.52, "asymmetry": 0.62, "isotope": "139La", "quadrupole_coupling_size_MHz": 42.5, "highest_NQR_line_MHz": 8.73}, "Rh": {"Vzz_1e21_V_per_m2": -1.25, "asymmetry": 0.0}, "Ir": {"Vzz_1e21_V_per_m2": -2.19, "asymmetry": 0.0, "Vzz_axis": "along c", "isotope": "191Ir", "quadrupole_coupling_size_MHz": 43.3, "highest_NQR_line_MHz": 21.6}, "Pt1": {"Vzz_1e21_V_per_m2": -3.52, "asymmetry": 0.0}, "Pt2": {"Vzz_1e21_V_per_m2": -3.84, "asymmetry": 0.0}}}, "structure": {"cell": {"a": 7.288, "c": 20.268}, "sites": [["La", "9b", 0.0055, 0.3485, 0], ["La", "9b", 0.0125, 0.6818, 0.8335], ["Rh", "3a", 0, 0, 0.747], ["Ir", "3a", 0, 0, 0.2471], ["Pt", "3a", 0, 0, 0.423], ["Pt", "3a", 0, 0, 0.922]], "relaxed_in": "r²SCAN", "starting_structure": "a calculated one from the Alexandria database"}, "ground_state": {"method": "r²SCAN", "program": "dft", "energy_above_hull_meV_per_atom": 46, "magnetic_order": "none"}, "notes_on_the_results": {"notes": ["By Löwdin's projections in the DFT code, Ir's d orbitals hold 8.13 electrons, and dxy + dx²−y² − (dxz + dyz)/2 − dz² is +0.01, with z along the axis of Vzz. These counts move charge from anions to cations, so they compare only between sites with like neighbours, and to about 0.03 electron. A positive imbalance makes Vzz more positive, but uneven p orbitals, which aren't counted, often outweigh it.", "The gradient at Pt1 and Pt2 is what is left of large parts that cancel.", "The gradient at Ir is less sure than the known error says.", "At La1, La2, Rh, Pt1 and Pt2, a coarser mesh of k-points may change the gradient by up to a quarter, or by 0.04 × 10²¹ V/m² where it is small.", "We haven't compared a gradient at Pt1 and Pt2 with measurement, so the known error doesn't cover it."]}, "run_times": {"this_property": ["r²SCAN single point with electric field gradients (10 atoms, 11×11×11 k-mesh): 60 s on 16 vCPUs (Intel Xeon).", "r²SCAN single point with electric field gradients on a coarser k-mesh as a check (10 atoms, 9×9×9 k-mesh): 5.0 min on 4 vCPUs (Intel Xeon).", "r²SCAN single point (10 atoms, 324 k-points): 20 s on 16 vCPUs (AMD EPYC).", "Together these used 41 vCPU-minutes."]}}